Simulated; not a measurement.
{"formula": "ZnGaAlS4", "space_group": "I-4", "property": "relaxed structure and formation energy", "method": {"name": "r²SCAN", "program": "dft", "known_error": "On compounds other than oxides and halides in our tests, it missed measured formation enthalpies by 0.06 eV per atom and volumes by 1.6% on average. Its competing phases and elements may have used any of our builds. Put on one zero, their energies agreed within 0.13 meV per atom in nine of ten, but about one magnetic run in fifty ended in another state."}, "notes": ["A learned potential took the relaxation's first steps, and DFT finished it. No distortion of lower symmetry was looked for, except any that an order of spins or orbitals brings, so the crystal may be unstable against one.", "The hull is built from a list of measured and predicted phases of these elements, in the same method. Most of those were relaxed by a learned potential and then loosely by DFT, which in a few left the potential's cell as it was.", "Our list of phases has no other structure of this formula, so none was compared.", "The relaxed crystal is itself among the listed phases, one from the Materials Project.", "The gap in r²SCAN is typically 20 to 30% too narrow, by our tests."], "values": {"formation_energy_eV_per_atom": -1.044, "energy_above_hull_meV_per_atom": 3, "cohesive_energy_eV_per_atom": 3.86, "band_gap_eV": 3.5, "gap_is_direct": true, "least_direct_gap_eV": 3.5, "density_g_per_cm3": 3.29, "volume_Å3_per_atom": 20.92, "magnetic_order": "none", "dimensions_of_bonding": 3, "is_polar": false, "nearest_neighbours_Å": {"Al–S": 2.26, "Ga–S": 2.28, "Zn–S": 2.34}, "neighbours": {"Zn": "4 S at 2.34 Å [ZnS₄ tetrahedron]", "Ga": "4 S at 2.28 Å [GaS₄ tetrahedron]", "Al": "4 S at 2.26 Å [AlS₄ tetrahedron]", "S": "1 Al at 2.26 Å, 1 Ga at 2.28 Å and 1 Zn at 2.34 Å"}, "shortest_distances_of_other_pairs_Å": {"Zn–Ga": 3.71, "Ga–Al": 3.71, "Zn–Al": 3.76}, "lowest_mixture_of_other_formulas": [{"formula": "ZnAl2S4", "space_group": "Fd-3m", "share_of_atoms": 0.5, "formation_energy_eV_per_atom": -1.204, "structure_is_from": "the Materials Project"}, {"formula": "ZnGa2S4", "space_group": "I-4", "share_of_atoms": 0.5, "formation_energy_eV_per_atom": -0.891, "structure_is_from": "the Materials Project"}], "energy_above_that_mixture_meV_per_atom": 3}, "structure": {"cell": {"a": 5.311, "c": 10.383}, "sites": [["Zn", "2a", 0, 0, 0], ["Ga", "2c", 0, 0.5, 0.25], ["Al", "2b", 0, 0, 0.5], ["S", "8g", 0.2406, 0.2466, 0.6284]], "relaxed_in": "r²SCAN", "before_relaxation": {"source": "a calculated one from the Materials Project", "space_group": "I-4", "cell": {"a": 5.374, "c": 10.444}, "sites": [["Zn", "2a", 0, 0, 0], ["Ga", "2c", 0, 0.5, 0.25], ["Al", "2b", 0, 0, 0.5], ["S", "8g", 0.2403, 0.2452, 0.6281]]}}, "notes_on_the_results": {"notes": ["Through its 4 S, Zn shares corners with 4 Ga and 4 Al. Through its 4 S, Ga shares corners with 4 Zn and 4 Al. Through its 4 S, Al shares corners with 4 Zn and 4 Ga.", "The formation energy is relative to hcp Zn, α-Ga, fcc Al and orthorhombic S₈.", "No moments survive from a start with parallel spins.", "The band gap is direct, at Γ."]}, "run_times": {"relaxation_and_ground_state": ["The learned potential PET-MAD, first guess at the structure, which DFT may not use (7 atoms): 12 s on 4 vCPUs (Intel Xeon).", "r²SCAN single point, 2 runs (7 atoms): 7 s (75 k-points, spin-polarised) and 9 s (245 k-points) on 4 vCPUs (Intel Xeon).", "r²SCAN relaxation (7 atoms, 75 k-points, 4 steps): 5 s on 4 vCPUs (Intel Xeon 6975P-C).", "r²SCAN single point with band energies, 2 runs (7 atoms, 75 k-points): 9 s (bands at 80 k-points) and 12 s (bands at 18 k-points) on 4 vCPUs.", "Together these used 3.6 vCPU-minutes."]}}